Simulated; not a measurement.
{"formula": "CuInHfS3", "space_group": "P2_1/m", "property": "Bader charges", "method": {"name": "r²SCAN, with Bader's analysis of the density", "program": "our DFT code", "known_error": "In our tests on over 100 crystals, our DFT code's and VASP's mean charges of an element differed by 0.01 e in the median, and by about 0.3 e at most, in perchlorates, where our DFT code's match a calculation with all the electrons."}, "notes": ["Sites are numbered by element in the order of the structure's list, and are given only where an element's atoms differ by 0.05 e or more.", "A Bader charge is not an oxidation state: in a salt it's usually smaller, and in an alloy it also counts how the atoms share the space.", "Our own script averages the atoms' charges, and gives any maximum of the density on a bond between two like atoms of a non-metal or metalloid to those atoms.", "The values leave out spin–orbit coupling.", "The remaining notes are on the crystal's structure and ground state.", "r²SCAN puts Cu's and Ag's filled d levels too high, so such a compound's gap is typically 0.6 to 1.1 eV too narrow, and can close."], "structure": {"cell": {"a": 8.525, "b": 3.699, "c": 8.948, "beta": 110.8}, "sites": [["Cu", "2e", 0.08, 0.25, 0.1018], ["In", "2e", 0.2175, 0.25, 0.7574], ["Hf", "2e", 0.6837, 0.25, 0.6611], ["S", "2e", 0.124, 0.25, 0.3704], ["S", "2e", 0.5316, 0.25, 0.3493], ["S", "2e", 0.784, 0.25, 0.9584]], "relaxed_in": "r²SCAN", "starting_structure": "a calculated one from the Alexandria database"}, "values": {"mean_charges_e": {"Cu": 0.44, "In": 0.76, "Hf": 2.2, "S": -1.13}, "charges_of_unlike_sites_e": {"S1": -1.14, "S2": -1.22, "S3": -1.03}, "mean_basin_volumes_Å3": {"Cu": 12.1, "In": 27.9, "Hf": 12.2, "S": 26.3}}, "ground_state": {"method": "r²SCAN", "program": "our DFT code", "energy_above_hull_meV_per_atom": 53, "magnetic_order": "none"}, "run_times": {"this_property": ["Our DFT code, r²SCAN single point with Bader charges (12 atoms, 144 k-points): 22 s on 4 vCPUs (AMD EPYC)."]}}